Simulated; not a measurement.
{"formula": "ZnFe2F6", "space_group": "P2_1/c", "property": "relaxed structure and formation energy", "method": {"name": "r²SCAN+U (U = 2.5 eV on Fe)", "program": "dft", "known_error": "On oxides and halides with a U in our tests, it missed measured formation enthalpies by 0.03 eV per atom and volumes by 1% on average. Its competing phases and elements may have used any of our builds. Put on one zero, their energies agreed within 0.13 meV per atom in nine of ten, but about one magnetic run in fifty ended in another state."}, "notes": ["A learned potential took the relaxation's first steps, and DFT finished it. No distortion of lower symmetry was looked for, except any that an order of spins or orbitals brings, so the crystal may be unstable against one.", "The hull is built from a list of measured and predicted phases of these elements, in the same method. Most of those were relaxed by a learned potential and then loosely by DFT, which in a few left the potential's cell as it was.", "The energies of the metals with a U, and of O₂, F₂ and Cl₂, each have a shift that is fitted to measured formation enthalpies.", "In our tests on fluorides of Cr and Co, the method favoured the metal's higher valence by about 0.2 eV per metal atom, which bears on the energy above the hull.", "A label such as F1 counts that element's sites, in the structure's order.", "The formation energy is relative to hcp Zn, Fe's fitted energy and F₂'s fitted energy.", "In our tests on five chlorides and bromides, the gap in r²SCAN with a U was up to 1.5 eV too narrow. We have tested no fluoride, whose gap may be several eV too narrow.", "r²SCAN+U can choose the wrong magnetic order, or give one to a crystal that really has none."], "caution": "Some of these results are doubtful; see the notes after them.", "values": {"formation_energy_eV_per_atom": -2.511, "energy_above_hull_meV_per_atom": 48, "band_gap_eV": 2.57, "gap_is_direct": true, "least_direct_gap_eV": 2.57, "density_g_per_cm3": 4.23, "volume_Å3_per_atom": 12.68, "magnetic_order": "antiferromagnetic", "kind_of_order_is_decided_in_this_method": true, "net_moment_μB_per_formula_unit": 0.0, "dimensions_of_bonding": 3, "is_polar": false, "nearest_neighbours_Å": {"Fe–F": 2.0, "Zn–F": 2.01}, "neighbours": {"Zn": "6 F (2 at 2.01, 2 at 2.02 and 2 at 2.06 Å) [ZnF₆ octahedron, angles 83 to 97°]", "Fe": "6 F at 2.00 to 2.15 Å [FeF₆ octahedron, angles 78 to 104°]", "F1": "1 Zn at 2.02 Å and 2 Fe at 2.05 and 2.14 Å", "F2": "1 Zn at 2.01 Å and 2 Fe at 2.07 and 2.15 Å", "F3": "2 Fe at 2.00 and 2.13 Å and 1 Zn at 2.06 Å"}, "shortest_distances_of_other_pairs_Å": {"Zn–Fe": 3.15, "Fe–Fe": 3.25}, "lowest_mixture_of_other_formulas": [{"formula": "FeF2", "space_group": "P4_2/mnm", "share_of_atoms": 0.667, "formation_energy_eV_per_atom": -2.537, "structure_is_from": "the Materials Project"}, {"formula": "ZnF2", "space_group": "P4_2/mnm", "share_of_atoms": 0.333, "formation_energy_eV_per_atom": -2.605, "structure_is_from": "the Materials Project"}], "energy_above_that_mixture_meV_per_atom": 48}, "structure": {"cell": {"a": 5.442, "b": 4.821, "c": 10.149, "beta": 121}, "sites": [["Zn", "2a", 0, 0, 0], ["Fe", "4e", 0.3155, 0.0013, 0.8132], ["F", "4e", 0.0044, 0.2256, 0.1687], ["F", "4e", 0.3223, 0.1981, 0.9967], ["F", "4e", 0.3331, 0.7282, 0.6705]], "relaxed_in": "r²SCAN+U (U = 2.5 eV on Fe)", "before_relaxation": {"source": "a calculated one from the Alexandria database", "space_group": "P2_1/c", "cell": {"a": 5.52, "b": 4.825, "c": 10.39, "beta": 120.79}, "sites": [["Zn", "2a", 0, 0, 0], ["Fe", "4e", 0.3163, 0.0005, 0.8147], ["F", "4e", 0.0036, 0.2283, 0.1683], ["F", "4e", 0.3235, 0.1978, 0.9964], ["F", "4e", 0.335, 0.7292, 0.671]]}}, "notes_on_the_results": {"notes": ["Through its 6 F, Zn shares edges with 4 Fe, and corners with 4 Fe. Through its 6 F, Fe shares edges with 2 Zn and 1 Fe, and corners with 2 Zn and 4 Fe (Fe–F–Fe 131 to 132°).", "Another structure of this formula, one from Alexandria in space group P4_2/mnm, lies 45 meV per atom below the crystal. That structure has a formation energy of −2.556 eV per atom and 12.0 Å³ per atom, and is listed with 18 atoms in its primitive cell. On its own mesh of k-points, that structure's gap is 2.5 eV in r²SCAN+U (a full calculation may find another magnetic order, and a gap that differs by about 1 eV).", "Occupations of the d shells' natural orbitals, out of 1 for each spin, with U = 2.5 eV on Fe: Fe, majority 1.00 × 4, 0.99 and minority 1.00, 0.09, 0.06, 0.03 × 2.", "The electrons with a U may settle in several states, and this is the lowest that a search found in this cell.", "The band gap is direct, at Γ."]}, "run_times": {"relaxation_and_ground_state": ["The learned potential PET-OMat, first guess at the structure, which DFT may not use (18 atoms): 10 s on 4 vCPUs (AMD EPYC).", "r²SCAN+U single point, 11 runs (18 atoms): from 11 s (48 k-points, light settings) to 37 s (48 k-points, spin-polarised) on 4 vCPUs (AMD EPYC), summing to 4.5 min.", "r²SCAN+U single point, 12 runs (spin-polarised): from 12 s (18 atoms, 48 k-points, light settings) to 35 s (18 atoms, 168 k-points) on 16 vCPUs (AMD EPYC), summing to 3.8 min.", "r²SCAN+U search for the lowest filling of the orbitals, 2 runs (18 atoms, 12 k-points, spin-polarised, light settings): 29 s to 5.7 min each on 4 vCPUs (AMD EPYC).", "r²SCAN+U relaxation (18 atoms, 48 k-points, spin-polarised, 10 steps): 28 s on 16 vCPUs (AMD EPYC).", "r²SCAN+U single point with band energies, 2 runs (18 atoms, 168 k-points, spin-polarised): 22 s (bands at 5 k-points) and 35 s (bands at 92 k-points) on 16 vCPUs (AMD EPYC).", "Together these used 2.1 vCPU-hours."]}}